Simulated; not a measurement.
{"formula": "SrRhAl4Si2", "space_group": "P4/mmm", "property": "optical response and colour of a metal", "method": {"name": "r²SCAN", "program": "dft", "known_error": "In our tests on 21 metals, its reflectance near 633 nm missed the measured one by 4 percentage points in the median, but by 19 to 28 in copper, TiN and AuAl₂, and in an earlier test by 38 in VN."}, "notes": ["The spectrum is that of independent particles, without local fields or spin–orbit coupling. The free electrons' damping isn't calculated, but taken as 0.1 eV. The transitions between bands are smeared by 0.1 eV, and their lifetimes, which would smooth peaks and dips, are left out.", "A reflectance is a flat surface's at normal incidence, and the colour is that of its mirror reflection in daylight. They and ε are means over polarisations. The film is free-standing and has that mean ε, and the sunlight is AM1.5G. The sphere is far smaller than the wavelength, and a value for a range is a mean over photon energy. The dip is the lowest clear local minimum from 390 to 750 nm, and its place is only rough.", "The lowest plasmon is taken as the first energy at which ε₁ rises through zero with an ε₂ under 2, or under 5 if that zero is sharp. The strongest peak of energy loss can lie far higher. Over 8 eV ε₁ often grazes zero, so the plasmon can be many eV wide, and another zero could have counted. Its energy hasn't been tested against measurement."], "structure": {"cell": {"a": 4.199, "c": 8.328}, "sites": [["Sr", "1a", 0, 0, 0], ["Rh", "1b", 0, 0, 0.5], ["Al", "4i", 0, 0.5, 0.334], ["Si", "2h", 0.5, 0.5, 0.1442]], "relaxed_in": "r²SCAN", "starting_structure": "a calculated one, made by putting other elements into a structure from the Materials Project or the Crystallography Open Database and relaxing it with the learned potential PET-OMat"}, "values": {"unscreened_plasma_energy_of_free_electrons_eV": 3.54, "least_unscreened_plasma_energy_over_polarisations_eV": 2.87, "polarisation_of_plasmon_and_onset": "across c", "lowest_plasmon_eV": 15.44, "interband_onset_eV": null, "reflectance_percent": {"450 nm": 49, "550 nm": 52, "633 nm": 50, "650 nm": 50}, "permittivity_at_633_nm": {"ε1": 8.1, "ε2": 21}, "dip_in_reflectance": {"wavelength_nm": 430, "reflectance_percent": 49}, "interband_ε2": {"0.5 eV": 32, "0.75 eV": 31, "1 eV": 20, "1.25 eV": 21, "1.5 eV": 23, "2 eV": 21, "3 eV": 18, "5 eV": 8.8}, "colour_CIELAB": {"L*": 77, "a*": -2, "b*": 2, "C*": 2}, "sunlight_absorbed_by_an_opaque_piece_percent": 47, "daylight_through_a_10_nm_film_percent": 20, "width_of_hyperbolic_range_eV": 0.0, "absorption_of_a_small_sphere_in_water_um2_per_um3": {"400 to 700 nm": 12, "700 to 1350 nm": 5.3}, "mean_interband_ε2_from_800_to_2500_nm": 25}, "ground_state": {"method": "r²SCAN", "program": "dft", "energy_above_hull_meV_per_atom": 0, "magnetic_order": "none"}, "notes_on_the_results": {"notes": ["The free electrons' plasma energy is 3.54 eV (3.8 across c and 2.9 along c). The plasmon is given for light polarised across c, where the crystal conducts best. That polarisation's ε₁ first rises through zero at 1.05 eV, but with an ε₂ of 18 that is too damped to count as a plasmon. The lowest zero that is sharp, or has little loss, is the plasmon at 15.44 eV.", "Up to 8 eV, the mean ε₂ of the transitions between bands has a local peak of 24 at 1.4 eV. For light polarised across c, the ε₂ of the transitions between bands is already over 1 at 0.3 eV, the lowest energy that is looked at, so no onset is given. A clear window, in which it stays under 1 just above the plasmon, is looked for only where the plasmon lies under 5 eV.", "At 633 nm, depending on the polarisation, it reflects 48% across c and 53% along c, a contrast of 5 points.", "The absorption of a small sphere of it in water has no strong, clear peak between 0.5 and 5 eV, but rises to 58 μm² per μm³ by 5 eV. The sphere's plasmon needs ε₁ near −3.5 and a small ε₂.", "From 0.42 eV to 1.05 eV, ε₁ is negative for one polarisation and positive for another, and that is the widest of several such stretches. But to count as hyperbolic it has to be larger in size than ε₂ in both, and no such range is 0.05 eV wide. Within that stretch it comes nearest at 0.53 eV, where ε is −19 + 44i across c and 15 + 36i along c."]}, "run_times": {"this_property": ["r²SCAN single point with independent-particle optics (8 atoms, 432 k-points, 54 empty bands, k·p interpolation between the k-points): 4.5 min on 4 vCPUs (AMD EPYC)."]}}